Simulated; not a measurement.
{"formula": "Gd3Cu2CmO8", "space_group": "P4mm", "property": "magnetic ordering temperature, exchange couplings and magnons", "method": {"name": "r²SCAN linear response, with a classical Monte Carlo", "program": "The DFT code and UppASD 6.0.2", "known_error": "On insulators it came within a fifth of the measured ordering temperature for 10 of 16 in our first test, but within a quarter for only 3 of 11 in a second, where it gave 0.5 to 5 times the measured one."}, "notes": ["These values belong to the calculated collinear order, which may well not be the real one, and another order would have others.", "The spins are turned slightly, with all the electrons free to relax, and the energy is mapped on E = −Σ J e·e over pairs of unit vectors, so a positive J favours parallel spins.", "The response is on a k-mesh of 243 points, with 292 empty bands and a smearing of 0.1 eV.", "The response leaves out the U with which the crystal was relaxed.", "The Curie–Weiss temperature is much rougher than an ordering temperature, and can have the wrong sign where couplings compete.", "An element's sites are numbered as they come in the structure.", "The remaining notes are on the crystal's structure and ground state.", "Nearly all the compounds of Cm from which the hull is built are copies of like elements' compounds, so a missing competing phase is likelier than usual.", "In our tests on ten oxides and oxychlorides of divalent Cu, the gap in r²SCAN with a U missed measured ones by 0.4 eV on average, and was from 1.0 too narrow to 0.4 too wide.", "r²SCAN+U can choose the wrong magnetic order, or give one to a crystal that really has none."], "caution": "Some of these results are doubtful; see the notes after them.", "values": {"neel_temperature_K": null}, "structure": {"cell": {"a": 3.897, "c": 11.918}, "sites": [["Gd", "1a", 0, 0, 0], ["Gd", "1a", 0, 0, 0.2975], ["Gd", "1b", 0.5, 0.5, 0.4958], ["Cu", "1a", 0, 0, 0.6438], ["Cu", "1b", 0.5, 0.5, 0.1481], ["Cm", "1b", 0.5, 0.5, 0.7968], ["O", "2c", 0.5, 0, 0.1477], ["O", "2c", 0.5, 0, 0.3961], ["O", "2c", 0.5, 0, 0.6434], ["O", "2c", 0.5, 0, 0.9002]], "relaxed_in": "r²SCAN+U (U = 3 eV on Cu)", "starting_structure": "a guess, made by putting other elements into another crystal's structure, with its cell estimated from like compounds, by learned potentials and a fit to DFT's volumes"}, "ground_state": {"method": "r²SCAN+U", "program": "dft", "energy_above_hull_meV_per_atom": 7, "magnetic_order": "antiferromagnetic"}, "notes_on_the_results": {"notes": ["Because of the f moments of Cm, none of the figures below is given as a value.", "In this calculation it is a metal, although the ground state has a gap, so what follows are a metal's couplings and may be far from the insulator's. Its spins are Gd1 6.98, Gd2 6.99, Gd3 6.99 and Cm 6.87 μB, with what they induce around them. The moments on Cu1 (0.46 μB) and Cu2 (0.47 μB) count as induced, and not as spins. Spin–orbit coupling is left out, and the functional describes the f moments of Cm badly, so what follows may be far from the truth.", "The chief couplings in meV, each with the first atom's number of such neighbours and how their spins lie: Gd1–Gd2 −0.25 (1 at 3.55 Å, opposed); Gd3–Cm −1.29 (1 at 3.59 Å, opposed); Gd2–Gd3 −1.04 (4 at 3.63 Å, half opposed); Gd1–Cm −2.29 (4 at 3.67 Å, half opposed); Gd1–Gd1 −0.19 (4 at 3.90 Å, opposed); Gd2–Gd2 −0.19 (4 at 3.90 Å, opposed); Cm–Cm +5.12 (4 at 3.90 Å, opposed), +3.27 (4 at 5.51 Å, parallel). They are chosen by strength, number and nearness, and the strongest left out is Cm–Cm +0.46 (4 at 7.79 Å, parallel).", "All of one atom's couplings add up to: Gd1 +0.98, Gd2 +1.09, Gd3 +2.24, Cm −6.70 meV. In such a sum each counts as positive where it favours this order. The model fades them out between 7 and 14 Å, and each sum is of the faded ones, though the chief couplings are given whole. In the model, parallel spins lie 1.2 meV per spin below this order, with the structure held.", "Cooled in UppASD, the model ends in another collinear order, 8.4 meV per spin below this order. In that state the Gd1–Cm pairs at 3.67 Å that are parallel in this order have a mean cosine of −1.00, and the Cm–Cm pairs at 3.90 Å that are opposed in this order have a mean cosine of +1.00.", "In a classical Monte Carlo (UppASD) the cooled state orders at 55 K, against 154 K in mean field. That state isn't the collinear order that was calculated. Couplings from small turns may not hold so far from the calculated order, so they suggest only that turning some spins would lower it. In one direction its order has next to no stiffness, since its layers or chains are hardly coupled or since couplings cancel, and a lone layer or chain of such spins never quite orders. So the Monte Carlo's figure is only an estimate: the temperature at which the order spreads across the finite sample that was simulated, or across one of its layers. Whether and where the real crystal orders would depend on its anisotropy and on quantum fluctuations, which are left out. The Curie–Weiss temperature is +5.8 K."]}, "run_times": {"this_property": ["r²SCAN single point (28 atoms, 48 k-points, spin-polarised, light settings): 2.8 min on 16 vCPUs (Intel Xeon).", "r²SCAN single point with exchange couplings (28 atoms, 243 k-points, spin-polarised): 3.9 h on 32 vCPUs (Intel Xeon).", "UppASD, classical Heisenberg Monte Carlo temperature scan with the model's ground state (8 spins and 992 couplings per cell, supercells of some thousands of spins): 2.7 min on 16 vCPUs (AMD EPYC).", "Together these used 126 vCPU-hours."]}}